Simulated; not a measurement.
{"formula": "Ra2NiF6", "space_group": "I4/mmm", "property": "Bader charges", "method": {"name": "r²SCAN+U (U = 2.4 eV on Ni), with Bader's analysis of the density", "program": "our DFT code", "known_error": "In our tests on over 100 crystals, our DFT code's and VASP's mean charges of an element differed by 0.01 e in the median, and by about 0.3 e at most, in perchlorates, where our DFT code's match a calculation with all the electrons."}, "notes": ["A Bader charge is not an oxidation state: in a salt it's usually smaller, and in an alloy it also counts how the atoms share the space.", "Our own script averages the atoms' charges, and gives any maximum of the density on a bond between two like atoms of a non-metal or metalloid to those atoms.", "The values leave out spin–orbit coupling.", "The remaining notes are on the crystal's structure and ground state.", "Rough estimates, from structures that learned potentials relaxed, put some other structures of this formula higher, and DFT didn't calculate them.", "Nearly all the compounds of Ra from which the hull is built are copies of like elements' compounds, so a missing competing phase is likelier than usual.", "In our tests on five chlorides and bromides, the gap in r²SCAN with a U was up to 1.5 eV too narrow. We have tested no fluoride, whose gap may be several eV too narrow.", "r²SCAN+U can choose the wrong magnetic order, or give one to a crystal that really has none."], "values": {"mean_charges_e": {"Ra": 1.76, "Ni": 1.47, "F": -0.83}, "mean_basin_volumes_Å3": {"Ra": 26.0, "Ni": 8.7, "F": 13.6}}, "structure": {"cell": {"a": 4.145, "c": 16.558}, "sites": [["Ra", "4e", 0, 0, 0.3523], ["Ni", "2a", 0, 0, 0], ["F", "4c", 0, 0.5, 0], ["F", "4d", 0, 0.5, 0.25], ["F", "4e", 0, 0, 0.117]], "relaxed_in": "r²SCAN+U (U = 2.4 eV on Ni)", "starting_structure": "a guess, made by putting other elements into another crystal's structure, with its cell estimated from like compounds, by learned potentials and a fit to DFT's volumes"}, "ground_state": {"method": "r²SCAN+U", "program": "our DFT code", "energy_above_hull_meV_per_atom": 0, "magnetic_order": "antiferromagnetic"}, "run_times": {"this_property": ["Our DFT code, r²SCAN+U single point with Bader charges (18 atoms, 160 k-points, spin-polarised): 36 s on 16 vCPUs (Intel Xeon)."]}}